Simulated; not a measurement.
{"formula": "AgAu9Sn2", "space_group": "P-1", "property": "Bader charges", "method": {"name": "r²SCAN, with Bader's analysis of the density", "program": "our DFT code", "known_error": "In our tests on over 100 crystals, our DFT code's and VASP's mean charges of an element differed by 0.01 e in the median, and by about 0.3 e at most, in perchlorates, where our DFT code's match a calculation with all the electrons."}, "notes": ["Sites are numbered by element in the order of the structure's list, and are given only where an element's atoms differ by 0.05 e or more.", "A Bader charge is not an oxidation state: in a salt it's usually smaller, and in an alloy it also counts how the atoms share the space.", "Our own script averages the atoms' charges, and gives any maximum of the density on a bond between two like atoms of a non-metal or metalloid to those atoms.", "Electrons between the atoms, as in an electride, count as an atom's unless the density has a maximum there.", "The values leave out spin–orbit coupling."], "structure": {"cell": {"a": 5.455, "b": 6.85, "c": 7.326, "alpha": 67.15, "beta": 85.86, "gamma": 76.98}, "sites": [["Ag", "1a", 0, 0, 0], ["Au", "1d", 0.5, 0, 0], ["Au", "2i", 0.1383, 0.4067, 0.828], ["Au", "2i", 0.2018, 0.194, 0.2363], ["Au", "2i", 0.2239, 0.7715, 0.5062], ["Au", "2i", 0.2832, 0.0998, 0.6346], ["Sn", "2i", 0.3707, 0.5437, 0.2668]], "relaxed_in": "r²SCAN", "starting_structure": "a calculated one from the Alexandria database"}, "values": {"mean_charges_e": {"Ag": 0.24, "Au": -0.21, "Sn": 0.83}, "charges_of_unlike_sites_e": {"Au1": -0.2, "Au2": -0.27, "Au3": -0.17, "Au4": -0.3, "Au5": -0.11}, "mean_basin_volumes_Å3": {"Ag": 17.4, "Au": 20.7, "Sn": 21.1}}, "ground_state": {"method": "r²SCAN", "program": "our DFT code", "energy_above_hull_meV_per_atom": 85, "magnetic_order": "none"}, "run_times": {"this_property": ["Our DFT code, r²SCAN single point with Bader charges (12 atoms, 420 k-points): 45 s on 16 vCPUs (AMD EPYC)."]}}